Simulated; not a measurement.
{"formula": "KSc2InS4", "space_group": "P-6m2", "property": "effective masses", "method": {"name": "r²SCAN without spin–orbit coupling or phonons, as the bare bands' conductivity masses, averaged over each edge's carriers at 300 K", "program": "The DFT code and BoltzTraP2 26.3.1", "known_error": "In our tests against HSE06 with spin–orbit coupling, r²SCAN's mean masses were 8% off for the electrons of 12 semiconductors and 13% off for the holes of nine, which were mostly too light."}, "notes": ["A carrier's mass is the harmonic mean over directions.", "The distance to the next band is the least at one k-point, among the states within 0.1 eV of the edge.", "The remaining notes are on the crystal's structure and ground state.", "The gap in r²SCAN is typically 20 to 30% too narrow, by our tests."], "structure": {"cell": {"a": 3.782, "c": 14.712}, "sites": [["K", "1a", 0, 0, 0], ["Sc", "2h", "1/3", "2/3", 0.2485], ["In", "1f", "2/3", "1/3", 0.5], ["S", "2g", 0, 0, 0.3454], ["S", "2i", "2/3", "1/3", 0.1524]], "relaxed_in": "r²SCAN", "starting_structure": "a calculated one from the Open Quantum Materials Database"}, "values": {"electron_mass_mₑ": 0.98, "electron_masses_by_direction_mₑ": {"in the ab plane": 0.74, "along c": 2.8}, "electron_density_of_states_mass_mₑ": 2.1, "effective_density_of_conduction_states_at_300_K_per_cm3": 7.7e+19, "conduction_bottom_at": "M", "distance_to_the_next_conduction_band_eV": 0.02, "hole_mass_mₑ": 0.83, "hole_masses_by_direction_mₑ": {"in the ab plane": 2.1, "along c": 0.38}, "hole_density_of_states_mass_mₑ": 1.7, "effective_density_of_valence_states_at_300_K_per_cm3": 5.5e+19, "valence_top_at": "A", "distance_to_the_next_valence_band_eV": 0.68}, "ground_state": {"method": "r²SCAN", "program": "dft", "energy_above_hull_meV_per_atom": 35, "magnetic_order": "none"}, "run_times": {"this_property": ["r²SCAN single point with band energies, 3 runs (8 atoms, 72 k-points): from 7 s (bands at 3 k-points) to 13 s (bands at 32 k-points) on 4 vCPUs (Intel Xeon), summing to 31 s.", "r²SCAN single point with band energies, 4 runs (8 atoms, 72 k-points): from 9 s (bands at 238 k-points) to 13 s (bands at 320 k-points) on 16 vCPUs (Intel Xeon), summing to 48 s.", "BoltzTraP2, band interpolation and Boltzmann transport (8 atoms, 4 bands, 407 irreducible k-points): 17 s on 4 vCPUs (AMD EPYC).", "Together these used 16 vCPU-minutes."]}}